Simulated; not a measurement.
{"material": "amorphous Sn₅₄In₄₆ oxide", "nominal_atomic_percent": {"In": 16.61, "O": 63.9, "Sn": 19.49}, "how_its_cells_were_made": "The learned potential PET-MAD-S 1.6 cooled 6 melts of about 97 atoms (starting temperature 3500 to 3900 K) at 77 to 85 K/ps, with its pressure corrected to DFT's, to 45% of their starting temperature, and then to 300 K in a few ps. VASP, in r²SCAN+rVV10 without spin, then relaxed each glass's atoms and volume at 0 K. Springs kept the hot anions from pairing. So fast a quench leaves more disorder than a real glass has, and the composition may really crystallise or unmix.", "cell": "Number 2 of 6. One cell's values scatter about the glass's.", "atoms_in_the_cell": {"In": 16, "O": 62, "Sn": 19}, "structure": {"method": "A learned potential's quench, last relaxed in r²SCAN+rVV10 by our DFT code.", "cubic_cell_side_angstrom": 10.792, "positions_angstrom": {"In": [[7.35, 5.22, 10.15], [6.09, 0.23, 6.76], [3.8, 9.24, 0.87], [9.14, 7.6, 1.38], [4.35, 6.4, 9.64], [0.31, 0.52, 8.51], [3.43, 1.55, 1.75], [3.25, 9.03, 4.14], [9.51, 1.75, 0.73], [10.71, 4.55, 1.63], [2.8, 4.27, 4.3], [3.22, 1.06, 5.72], [9.41, 10.45, 3.72], [2.3, 5.44, 7.22], [9.02, 9.06, 6.58], [0.66, 9.93, 1.0]], "O": [[6.1, 9.04, 7.42], [2.01, 0.22, 7.36], [2.55, 0.07, 0.54], [1.37, 5.37, 0.38], [9.1, 4.01, 6.76], [1.41, 3.48, 2.77], [4.65, 7.34, 5.0], [4.33, 3.03, 3.27], [0.92, 4.3, 8.36], [7.29, 7.44, 5.52], [6.29, 6.95, 9.03], [3.81, 7.1, 7.61], [7.57, 0.31, 3.12], [8.56, 8.22, 8.38], [0.34, 6.46, 2.76], [10.11, 1.33, 4.91], [6.53, 3.24, 1.9], [8.3, 3.17, 10.0], [3.38, 5.69, 2.72], [2.11, 8.67, 2.27], [7.0, 0.18, 8.74], [3.79, 9.79, 6.02], [9.93, 6.79, 6.58], [5.26, 1.06, 5.04], [9.73, 1.88, 7.86], [10.38, 0.22, 10.38], [9.24, 5.67, 9.16], [4.38, 1.64, 7.52], [3.45, 4.67, 8.91], [10.01, 9.19, 2.22], [1.72, 8.26, 5.4], [8.11, 0.06, 5.97], [0.05, 7.86, 10.79], [9.39, 3.16, 2.37], [10.77, 0.85, 2.28], [1.92, 1.89, 9.38], [3.91, 4.36, 6.17], [7.46, 8.34, 2.61], [1.42, 5.51, 5.31], [7.51, 2.96, 4.48], [1.91, 2.6, 5.33], [6.2, 5.49, 3.22], [5.62, 9.39, 0.03], [3.32, 9.48, 9.04], [6.87, 2.31, 7.12], [4.8, 8.71, 2.73], [4.82, 1.34, 10.32], [3.42, 3.4, 0.74], [5.21, 0.52, 2.13], [9.86, 8.72, 4.77], [1.45, 7.15, 8.19], [9.01, 5.54, 4.22], [0.01, 3.26, 10.62], [3.24, 7.39, 0.2], [6.44, 5.3, 6.8], [0.09, 9.29, 7.81], [2.5, 0.55, 3.61], [5.96, 3.73, 9.21], [5.58, 5.63, 0.45], [8.09, 8.97, 0.17], [8.61, 5.56, 1.26], [7.58, 0.96, 0.55]], "Sn": [[2.33, 8.88, 7.33], [3.43, 0.67, 9.09], [6.87, 10.06, 1.5], [6.68, 1.86, 9.78], [9.85, 3.75, 8.73], [8.63, 2.1, 6.1], [4.82, 4.48, 1.86], [5.6, 7.22, 6.78], [6.09, 7.43, 3.66], [2.03, 6.77, 1.63], [0.21, 7.03, 4.79], [8.32, 5.7, 6.08], [2.02, 3.77, 10.05], [6.15, 1.78, 3.42], [0.87, 1.86, 3.77], [7.92, 4.38, 2.95], [6.93, 8.97, 9.32], [10.39, 7.45, 8.86], [5.3, 3.58, 7.34]]}}, "density": {"method": "The volume that VASP's r²SCAN+rVV10 gave after the learned potential's quench.", "known_error": "It was 4% from the measured density (root mean square) in 45 oxide glasses and dense films.", "g_per_cm3": 6.72}, "thermal_conductivity": {"method": "Calculated by the harmonic theory of Allen and Feldman, in r²SCAN+rVV10 without spin, by our plane-wave PAW DFT code. That relaxed the cell's atoms again at its volume, to 0.003 eV/Å, and found its force constants by perturbation theory, at 500 eV and Γ. They were interpolated to 4×4×4 wavevectors, with the long-ranged forces of the Born charges. A mode's diffusivity sums its couplings to the others by the heat flux, and we gave that sum's delta function a Gaussian's standard deviation of 1.1 meV, which is four spacings of the lower half of the modes. The modes have Bose–Einstein statistics, and the structure is frozen at every temperature. Anharmonicity, the long free paths of sound waves, any electrons' heat and a film's interfaces are left out.", "known_error": "It usually reads low, and it failed its check on films. For about 55 bulk oxide glasses at room temperature, it gave a median 0.8 of the measured value, and 0.65 to 1.1 for eight in ten. About a quarter of those were measured as diffusivities, which we multiplied by our own heat capacities. For 19 oxide and nitride films the median was 0.8 too, but that range was 0.5 to 1.6, and it predicted the changes between one laboratory's films no better than assuming none. In–Zn and In–Ga–Zn oxides read 0.45 to 0.75, and no oxide of Hf or Zr could be checked. Other temperatures are nearly unchecked, and the cold values can be much lower still, as Si₃N₄'s was at 100 K.", "at_300_k_w_per_m_k": 0.792, "along_x_y_and_z_at_300_k_w_per_m_k": [0.824, 0.789, 0.764], "by_temperature_w_per_m_k": {"100 K": 0.445, "150 K": 0.585, "200 K": 0.68, "250 K": 0.746, "300 K": 0.792, "400 K": 0.848, "500 K": 0.879, "600 K": 0.897}}, "dielectric_response": {"method": "Perturbation theory in r²SCAN+rVV10 by our DFT code, on a shifted 2×2×2 mesh, with the ions' part from the harmonic modes at Γ. One soft mode can dominate that part in a cell.", "known_error": "These weren't themselves checked against measurements. In 356 oxide cells both constants were a median 2% above those of a method in VASP, whose static constant erred by about 25% against measured oxides. That one was 1.6 to 1.8 times too high for five of nine films with much La or Zr, and only 0.4 to 0.6 of the four highest measured constants, those of Nb₂O₅, SrTa₂O₆, LaLuO₃ and a bismuth borate.", "electronic_dielectric_constant": 4.39, "static_dielectric_constant": 17.4, "mean_born_charges_e": {"In": 3.33, "O": -2.11, "Sn": 4.09}}, "run_times": ["r²SCAN+rVV10 relaxation, perturbation theory with a field and Allen–Feldman sums in our DFT code (97 atoms): 630 s on 16 vCPUs (AMD EPYC)."]}